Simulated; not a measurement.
{"formula": "Tl3Nd2HoS6", "space_group": "C2/m", "property": "band gap", "method": {"name": "HSE06, without phonons or spin–orbit coupling, but for the values that name the coupling", "program": "our DFT code", "known_error": "In our tests on six semiconductors with 4f electrons in the core, HSE06's gap was narrower than the measured one, mostly an edge of absorption, by 0.35 eV on average and by up to 0.6."}, "notes": ["HSE06's band edges were sought on its k-mesh, at points where the ground state's bands lie at or near their edges, and where its own levels pointed to a narrower gap. So a place that symmetry doesn't fix is usually taken from those bands, and is only rough.", "Real 4f levels can lie within the gap, and absorb light below it.", "Coordinates of k are in the reciprocal axes of the conventional cell.", "The remaining notes are on the crystal's structure and ground state.", "Nd and Ho are calculated as trivalent, with their 4f electrons held in the core, so those moments and levels are left out. Their PAW files are pslibrary's, regenerated with an added f projector that was set by agreement with VASP.", "The ground state's values with spin–orbit coupling are our DFT code's without it, plus the changes that VASP finds in r²SCAN, since our DFT code can't add it with our PAW files that hold 4f electrons in the core."], "structure": {"cell": {"a": 7.078, "b": 12.255, "c": 7.802, "beta": 107.58}, "sites": [["Tl", "2a", 0, 0, 0], ["Tl", "4g", 0, 0.332, 0], ["Nd", "4h", 0, 0.1666, 0.5], ["Ho", "2d", 0, 0.5, 0.5], ["S", "4i", 0.2461, 0, 0.7062], ["S", "8j", 0.2293, 0.3388, 0.7036]], "relaxed_in": "r²SCAN+rVV10", "starting_structure": "a calculated one from the Alexandria database"}, "values": {"band_gap_eV": 2.17, "gap_type": "indirect", "valence_top_at": "zone-boundary point k = (0, 0, 0.5)", "conduction_bottom_at": "near k = (0.35, 1, −0.42)", "least_direct_gap_eV": 2.64, "least_direct_gap_at": "near k = (0, 0.05, 0.5)", "band_gap_with_spin_orbit_eV": 2.13, "least_direct_gap_with_spin_orbit_eV": 2.47}, "ground_state": {"method": "r²SCAN+rVV10", "program": "our DFT code", "energy_above_hull_meV_per_atom": 4, "band_gap_eV": 1.77, "band_gap_with_spin_orbit_eV": 1.73, "magnetic_order_without_4f_moments": "none"}, "notes_on_the_results": {"notes": ["The gap with spin–orbit coupling is HSE06's, less the 0.04 eV that the coupling takes from the gap in VASP's r²SCAN on this structure. That is only an estimate. The least direct gap with it is estimated in the same way. The coupling can't be added in our DFT code, since our PAW files with 4f electrons in the core are only scalar-relativistic."]}, "run_times": {"this_property": ["Our DFT code, HSE06 single point with band energies (12 atoms, 30 k-points, bands at 8 k-points): 4.5 min on 16 vCPUs (Intel Xeon)."]}}